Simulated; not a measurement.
{"formula": "Na2Ca(CO3)2", "space_group": "R-3", "property": "effective masses", "method": {"name": "r²SCAN without spin–orbit coupling or phonons, as the bare bands' conductivity masses, averaged over each edge's carriers at 300 K", "program": "The DFT code and BoltzTraP2 26.3.1", "known_error": "We have no test on bands as narrow as its holes', whose masses depend strongly on the functional, and whose real carriers often hop as small polarons, while in our tests the electrons' masses of 12 semiconductors were 8% off HSE06's."}, "notes": ["A carrier's mass is the harmonic mean over directions.", "The distance to the next band is the least at one k-point, among the states within 0.1 eV of the edge.", "Coordinates of k are in the reciprocal axes of the conventional cell.", "The remaining notes are on the crystal's structure and ground state.", "The gap in r²SCAN is typically 20 to 30% too narrow, by our tests."], "values": {"electron_mass_mₑ": 1.3, "electron_masses_by_direction_mₑ": {"in the ab plane": 0.95, "along c": 4.6}, "electron_density_of_states_mass_mₑ": 1.3, "effective_density_of_conduction_states_at_300_K_per_cm3": 3.9e+19, "conduction_bottom_at": "Γ", "distance_to_the_next_conduction_band_eV": 0.04, "hole_mass_mₑ": 7.4, "hole_masses_by_direction_mₑ": {"in the ab plane": 6.6, "along c": 9.9}, "hole_density_of_states_mass_mₑ": 12, "effective_density_of_valence_states_at_300_K_per_cm3": 1e+21, "valence_top_at": "zone-boundary point k = (0.5, 0, 0.5)", "distance_to_the_next_valence_band_eV": 0.06}, "structure": {"cell": {"a": 5.068, "c": 17.707}, "sites": [["Na", "6c", 0, 0, 0.1904], ["Ca", "3a", 0, 0, 0], ["C", "6c", 0, 0, 0.4183], ["O", "18f", 0.0508, 0.2758, 0.5812]], "relaxed_in": "r²SCAN", "starting_structure": "a calculated one from the Open Quantum Materials Database"}, "ground_state": {"method": "r²SCAN", "program": "dft", "energy_above_hull_meV_per_atom": 14, "magnetic_order": "none"}, "notes_on_the_results": {"notes": ["The remaining notes are on the crystal's structure and ground state.", "Another structure of this formula, in space group Pbca, lies 9 meV per atom below the crystal."]}, "run_times": {"this_property": ["r²SCAN single point with band energies, 2 runs (11 atoms, 81 k-points): 6 s (bands at 51 k-points) and 10 s (bands at 78 k-points) on 4 vCPUs (Intel Xeon).", "r²SCAN single point with band energies, 3 runs (11 atoms, 81 k-points): from 7 s (bands at 259 k-points) to 9 s (bands at 320 k-points) on 16 vCPUs (Intel Xeon), summing to 25 s.", "BoltzTraP2, band interpolation and Boltzmann transport (11 atoms, 4 bands, 348 irreducible k-points): 11 s on 4 vCPUs (Intel Xeon).", "Together these used 8.5 vCPU-minutes."]}}